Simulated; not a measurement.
{"formula": "Co8Rh2Pt", "space_group": "C2/m", "property": "orbital make-up of the electronic states", "method": {"name": "r²SCAN, with Löwdin's projections of the states", "program": "our DFT code", "known_error": "In our tests on 61 crystals, our DFT code and VASP agreed within 0.05 eV on a centre and 1 point on a share nine times in ten, but another choice of orbitals often changes a share by 10 to 60% of itself, and typically moves a centre by 0.1 eV, or by 0.3 for an early metal's d and 0.7 for a metal's p."}, "notes": ["Our DFT code projects the states on free atoms' orbitals, made orthogonal by Löwdin's method, and our own script averages over energy, so counts and shares are approximate.", "A shell's centre is the mean energy of the middle 80% of its filled states, over all its element's atoms, and its marks are the means around their 10% and 90% points. Its count includes its share of the bonds, so a formally empty shell has one too.", "Energies are from the Fermi level, and states are counted down to −12 eV. A shell may have gaps between its marks, so its centre is a mean and needn't be a level. Weight in a distant band can pull a mark far out, and the centre too.", "Densities of states are of both spins, and are converged to about 5%, except beside narrow peaks and in dips. Those at the Fermi level are averaged over about 0.1 eV, so beside a steep edge they take in its tail.", "The rest of the states lies in shells that aren't named, such as most elements' outer s, or in no orbital, as between the atoms. Most metals' empty p shells aren't projected on, so their neighbours' counts and shares take in part of that weight.", "These states are calculated without spin–orbit coupling, which would split Pt 5d.", "The remaining notes are on the crystal's structure and ground state.", "r²SCAN puts the magnetic metals Cr, Fe and Co too low in energy beside many of their compounds, so one that has been made can seem unstable, most of all where that element is among its competing phases.", "The magnetic orders were compared without spin–orbit coupling, which is strong on Rh, and can change which is lowest.", "r²SCAN can give a metal moments that are too large, or that the real one lacks, and can choose the wrong order."], "values": {"filled_shells": {"Co 3d": {"electrons_per_atom": 7.7, "centre_eV": -2.92, "lower_mark_eV": -5.1, "upper_mark_eV": -0.9}, "Rh 4d": {"electrons_per_atom": 8.4, "centre_eV": -3.16, "lower_mark_eV": -5.5, "upper_mark_eV": -0.9}, "Pt 5d": {"electrons_per_atom": 9.1, "centre_eV": -4.22, "lower_mark_eV": -6.1, "upper_mark_eV": -1.4}}, "states_at_the_fermi_level_per_eV_per_atom": 0.77, "mean_states_per_eV_per_atom_in_ranges_from_the_fermi_level": {"−1.5 to 0 eV": 1.16, "−0.3 to 0 eV": 0.76, "0 to 0.3 eV": 0.83, "0 to 1.5 eV": 1.14}, "shares_at_the_fermi_level_percent": {"Co 3d": 70, "Rh 4d": 15, "Pt 5d": 4, "the rest": 11}, "states_at_the_fermi_level_per_eV_per_atom_of_its_element": {"Co 3d": 0.74, "Rh 4d": 0.66, "Pt 5d": 0.33}}, "structure": {"cell": {"a": 13.078, "b": 3.637, "c": 5.792, "beta": 106.04}, "sites": [["Co", "4i", 0.0875, 0, 0.4586], ["Co", "4i", 0.1818, 0, 0.9093], ["Co", "4i", 0.3614, 0, 0.8203], ["Co", "4i", 0.4566, 0, 0.282], ["Rh", "4i", 0.2749, 0, 0.3568], ["Pt", "2a", 0, 0, 0]], "relaxed_in": "r²SCAN", "starting_structure": "a calculated one from the Alexandria database"}, "ground_state": {"method": "r²SCAN", "program": "our DFT code", "energy_above_hull_meV_per_atom": 41, "magnetic_order": "ferromagnetic"}, "notes_on_the_results": {"notes": ["Within 1.5 eV of the Fermi level the density of states, per eV and atom and averaged over about 0.1 eV, is highest (1.83) at −1.20 eV. Within 1.5 eV of the Fermi level it is lowest (0.64) at the upper end of that range."]}, "run_times": {"this_property": ["Our DFT code, r²SCAN single point with density of states (11 atoms, 700 k-points, 4,332-point k-mesh for the density of states, spin-polarised): 6.9 min on 16 vCPUs (Intel Xeon)."]}}